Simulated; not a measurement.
{"formula": "Rb2ZnH4", "space_group": "Pnma", "property": "point defect", "of": {"defect": "Mg on Zn's site"}, "method": {"name": "r²SCAN supercell at one k-point, searched from several starting structures in PBEsol, corrected for its size, and set against HSE06's band edges", "program": "VASP 6.6.1, with our DFT code for the band edges and the permittivity, and pydefect 0.10.1 for the correction"}, "notes": ["Charges from +2 to −2 were calculated, in a supercell of 56 atoms whose images lie 10.1 Å apart. There, at one mean-value k-point, away from Γ, VASP relaxed 18 defect structures with PBEsol, and then, with r²SCAN, the best at each charge that the defect held. A relaxation stops, often at its first step in the second functional, once it is predicted to gain under 4 meV more in the first or 8 meV in the second, and that gain is counted. One that runs out of steps may have up to 50 meV left. The size correction (after Kumagai and Oba) uses a static permittivity of 6.5 to 7.2 by axis.", "An electron that might trap itself beside it wasn't sought. This Mg has no valence electron left to give once the defect's charge is 0, so at +2 the further holes are on the host's atoms. Only the nearest neighbours are listed, so longer bonds may be left out.", "The remaining notes are on the crystal's structure and ground state.", "The gap in r²SCAN is typically 20 to 30% too narrow, by our tests."], "caution": "Some of these results are doubtful; see the notes after them.", "values": {"stable_charges": null, "transition_levels": null, "formation_energy_with_fermi_level_at_valence_band_top_eV": null, "formation_energy_with_fermi_level_in_mid_gap_eV": null}, "structure": {"cell": {"a": 8.142, "b": 5.997, "c": 10.55}, "sites": [["Rb", "4c", 0.0172, 0.25, 0.185], ["Rb", "4c", 0.3407, 0.25, 0.9045], ["Zn", "4c", 0.2578, 0.25, 0.5825], ["H", "4c", 0.1949, 0.25, 0.4337], ["H", "4c", 0.459, 0.25, 0.5937], ["H", "8d", 0.1835, 0.0261, 0.652]], "relaxed_in": "r²SCAN", "starting_structure": "a calculated one from the Materials Project"}, "ground_state": {"method": "r²SCAN", "program": "our DFT code", "energy_above_hull_meV_per_atom": 0, "magnetic_order": "none"}, "notes_on_the_results": {"notes": ["The band edges are HSE06's, by our DFT code, 5.2 eV apart. Aligned by the mean electrostatic potential, HSE06's valence-band top lies 0.47 eV below r²SCAN's, and its conduction-band bottom 0.14 eV above r²SCAN's, whose gap is 4.58 eV with the supercell's settings. Unless it is said below, a deep level stays put while those edges move, so its depth changes by that edge's shift.", "The defect's levels aren't settled, since at a charge of +1 the whole cell rearranged. Started from the same rearrangement, the perfect supercell gains nothing that matters in PBEsol, so the rearrangement is the defect's own, and reaches too far for this cell.", "The study goes on without counting those runs of the defect, so none of the numbers below is settled. That leaves no calculated state at a charge of +1, though one there may be stable. It may lie far lower, so any formation energy below may be far too high, and any charge beyond those that were calculated is a guess. As the Fermi level rises through the gap, the defect's charge goes from +2 to 0. (+2/0) isn't settled: at a charge of +1, a state that holds its electron may be missing. Whatever that state's energy, the charges +2 and 0 cross 1.47 eV above the valence-band top and 3.72 eV below the conduction-band bottom. The charge of 0 may not be stable at all, since the state at a charge of +1 may lie lower.", "At a charge of 0, it has 4 H at 1.83 Å, where Zn had 4 H at 1.65 Å. At a charge of +2, it has 4 H at 1.77 to 1.97 Å, where Zn had 4 H at 1.65 Å (of which 1 H is now 2.33 Å away), and lies 0.9 Å off the site, and 3 H atoms have moved 2.1 to 2.4 Å off their sites, and two H have formed a bond of 0.85 Å.", "Formation energy, not settled: 0.47 eV with the Fermi level in mid-gap (−2.47 eV at the valence-band top and 0.47 eV at the conduction-band bottom), with chemical potentials, counted from the elements at 0 K, of −0.32 eV for Mg and −0.09 eV for Zn, in equilibrium with elemental Rb, solid MgZn₂ from the Materials Project and solid RbZn₁₃ from the Materials Project. By these energies the crystal can't form from H₂ at 1000 K and 1 bar (−0.71 eV for H), so the growth that needs the least of that gas is taken, whether or not it is the best. Where the energy is below zero, the defect would form until it had moved the Fermi level.", "At a charge of +1 at least one starting structure didn't settle, or rearranged the whole cell, and is left out. Not every starting structure settled in the search for a distortion that traps a hole at a charge of 0, so a lower state at a charge of +1 may have been missed.", "These further numbers aren't settled. A state at a charge of +1 isn't counted, since the whole cell rearranged. If it is counted, then by r²SCAN's own states, at +2, +1, 0, −1 and −2, the metastable (+2/+1) lies 2.51 eV above the valence-band top, and the uncounted state at a charge of +1 misses being stable by 1.04 eV. At a charge of +1 the search for a trapped hole found one that is bound by 0.52 eV, but only 17% of it lies on its leading atom. The distortion that traps the hole costs 3.15 eV, so that its light would peak at 1.53 eV."], "on_the_method": {"known_error": "This sort of defect wasn't checked systematically, but donors' levels deeper than 0.1 eV were 0.4 eV from measured ones on average, and anion vacancies' 0.6 eV; formation energies were 0.5 eV off for Schottky and Frenkel pairs, nearly all in halides, and a like calculation of neutral oxygen vacancies was 0.8 eV off."}}, "run_times": {"this_property": ["Our DFT code, r²SCAN single point (28 atoms, 24 k-points): 13 s on 4 vCPUs (AMD EPYC).", "Our DFT code, HSE06 single point with band energies (28 atoms, 18 k-points, bands at 4 k-points): 2.6 min on 16 vCPUs (AMD EPYC).", "Our DFT code, r²SCAN single point with band energies (28 atoms, 54 k-points, bands at 4 k-points): 7 s on 16 vCPUs (AMD EPYC).", "Our DFT code, r²SCAN DFPT Γ-point phonons, permittivity and Born charges with their ground state (28 atoms, 24 k-points, further k-points of its own for the field's response): 58 s on 16 vCPUs (AMD EPYC).", "pydefect, finite-size charge corrections, 23 runs: 2 to 5 s each on 4 vCPUs, summing to 50 s.", "Its runs, timed or not, include those on the perfect crystal, and any on an element, but not those behind its hull of competing phases."]}}